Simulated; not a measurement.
{"formula": "Ba2AgMoO6", "space_group": "C2/m", "property": "band gap", "method": {"name": "HSE06, without phonons or spin–orbit coupling", "program": "dft", "known_error": "We have no test on such magnets, and in our tests on 44 magnetic insulators of 3d metals HSE06 missed the measured gap by 0.7 eV on average."}, "notes": ["Whether the gap is direct is judged in the zone of the magnetic cell, which is twice as large as the crystal's primitive cell and folds its bands.", "The remaining notes are on the crystal's structure and ground state.", "r²SCAN can choose the wrong magnetic order, or give one to a crystal that really has none."], "caution": "The crystal's structure or ground state is in some doubt; see the notes after the results.", "structure": {"cell": {"a": 10.015, "b": 5.966, "c": 6.039, "beta": 126.84}, "sites": [["Ag", "2a", 0, 0, 0], ["Ba", "4i", 0.2503, 0, 0.7514], ["Mo", "2d", 0, 0.5, 0.5], ["O", "4i", 0.2613, 0, 0.2173], ["O", "8j", 0.0226, 0.2743, 0.3005]], "relaxed_in": "r²SCAN", "starting_structure": "a calculated one from the Alexandria database"}, "values": {"band_gap_eV": 1.28, "gap_type": "indirect", "least_direct_gap_eV": 1.34, "sizes_of_the_largest_moments_within_atomic_spheres_μB": {"Ag": 0.49, "O": 0.1}}, "ground_state": {"method": "r²SCAN", "program": "dft", "energy_above_hull_meV_per_atom": 66, "band_gap_eV": 0.08, "magnetic_order": "antiferromagnetic"}, "notes_on_the_results": {"notes": ["The remaining notes are on the crystal's structure and ground state.", "Against the structure on which the magnetic orders were first compared, the lowest one's relaxation strains the crystal by up to 1.7% and shifts atoms by up to 0.04 Å."]}, "run_times": {"this_property": ["HSE06 single point with band energies, 3 runs (20 atoms, 24 k-points, spin-polarised): from 55 s (bands at 8 k-points) to 67 s (bands at 16 k-points) on 16 vCPUs (AMD EPYC), summing to 3.1 min."]}}